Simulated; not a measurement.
{"formula": "Cs3Rb5H8", "space_group": "R-3m", "property": "orbital make-up of the electronic states", "method": {"name": "r²SCAN+rVV10, with Löwdin's projections of the states", "program": "our DFT code", "known_error": "In our tests on 61 crystals, our DFT code and VASP agreed within 0.05 eV on a centre and 1 point on a share nine times in ten, but another choice of orbitals often changes a share by 10 to 60% of itself, and typically moves a centre by 0.1 eV, or by 0.3 for an early metal's d and 0.7 for a metal's p."}, "notes": ["Our DFT code projects the states on free atoms' orbitals, made orthogonal by Löwdin's method, and our own script averages over energy, so counts and shares are approximate.", "A shell's centre is the mean energy of the middle 80% of its filled states, over all its element's atoms, and its marks are the means around their 10% and 90% points. Its count includes its share of the bonds, so a formally empty shell has one too.", "Energies are from the valence-band top, and states are counted down to −12 eV, or −17 for Cs 5p and Rb 4p. A shell may have gaps between its marks, so its centre is a mean and needn't be a level. Weight in a distant band can pull a mark far out, and the centre too.", "The shares of the highest filled and the lowest empty state are means over any states that are degenerate with them. Those within 0.3 eV can differ, since a flatter band nearby can outweigh that state.", "The empty d shell of Cs isn't projected on, so the other atoms' shares take in part of that weight.", "These states are calculated without spin–orbit coupling, which would split Cs 5p and Rb 4p.", "The remaining notes are on the crystal's structure and ground state.", "The gap in r²SCAN+rVV10 is typically 20 to 30% too narrow, by our tests."], "caution": "Some of these results are doubtful; see the notes after them.", "structure": {"cell": {"a": 8.58, "c": 21.137}, "sites": [["Cs", "9d", 0.5, 0, 0.5], ["Rb", "3a", 0, 0, 0], ["Rb", "3b", 0, 0, 0.5], ["Rb", "9e", 0.5, 0, 0], ["H", "6c", 0, 0, 0.2555], ["H", "18h", 0.1631, 0.8369, 0.5869]], "relaxed_in": "r²SCAN+rVV10", "starting_structure": "a calculated one from the Alexandria database"}, "values": {"filled_shells": {"Cs 5p": {"electrons_per_atom": 6.0, "centre_eV": -8.39, "lower_mark_eV": -8.7, "upper_mark_eV": -8.1}, "Rb 4p": {"electrons_per_atom": 6.0, "centre_eV": -10.78, "lower_mark_eV": -11.0, "upper_mark_eV": -10.5}, "H 1s": {"electrons_per_atom": 1.6, "centre_eV": -0.69, "lower_mark_eV": -1.2, "upper_mark_eV": -0.4}}, "shares_within_0.3_eV_of_the_valence_band_top_percent": {"H 1s": 90, "the rest": 10}, "shares_within_0.3_eV_of_the_conduction_band_bottom_percent": {"H 1s": 3, "the rest": 97}, "shares_of_the_highest_filled_state_percent": {"H 1s": 93, "the rest": 7}, "shares_of_the_lowest_empty_state_percent": {"the rest": 100}}, "ground_state": {"method": "r²SCAN+rVV10", "program": "our DFT code", "energy_above_hull_meV_per_atom": 8, "magnetic_order": "none"}, "notes_on_the_results": {"notes": ["The highest energy at which Cs 5p holds most of the states is −8.07 eV, and the next band begins 6.10 eV above that. The highest energy at which Rb 4p holds most of the states is −10.47 eV, and the next band begins 1.50 eV above that.", "The rest of the states lies in shells that aren't named, such as most elements' outer s, or in no orbital, as between the atoms. At the conduction-band bottom it is so large that the named shells are a poor description. Most metals' empty p shells aren't projected on, so their neighbours' counts and shares take in part of that weight."]}, "run_times": {"this_property": ["Our DFT code, r²SCAN+rVV10 single point with density of states (16 atoms, 4×4×4 k-mesh, 8×8×8 k-mesh for the density of states): 19 s on 16 vCPUs (Intel Xeon)."]}}